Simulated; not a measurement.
{"formula": "Ba4AgTa3O12", "space_group": "Im-3m", "property": "refractive index and optical absorption", "method": {"name": "r²SCAN by independent particles, moved to HSE06's gap, without excitons, local fields, phonons or spin–orbit coupling", "program": "dft", "known_error": "In our tests on 54 crystals with direct gaps over 1.2 eV, it missed the refractive index measured below the gap by 3% on average, while Abbe numbers were about a quarter too high, and absorption near the edge was often only half the measured."}, "notes": ["The onsets share the error of HSE06's gap. In our tests on 25 oxides of early transition metals to which it gave 2 to 4 eV, HSE06 missed the measured gap, mostly an edge of absorption, by 0.4 eV on average, and was usually too wide.", "The remaining notes are on the crystal's structure and ground state.", "r²SCAN puts Cu's and Ag's filled d levels too high, so such a compound's gap is typically 0.8 to 1.5 eV too narrow, and can close.", "With spin–orbit coupling a gap in r²SCAN is usually too narrow, so it needn't be nearer the real one than the gap without."], "caution": "Some of these results are doubtful; see the notes after them.", "structure": {"cell": {"a": 8.354}, "sites": [["Ag", "2a", 0, 0, 0], ["Ba", "8c", 0.25, 0.25, 0.25], ["Ta", "6b", 0, 0.5, 0.5], ["O", "12d", 0.25, 0, 0.5], ["O", "12e", 0.275, 0, 0]], "relaxed_in": "r²SCAN", "starting_structure": "a calculated one from the Alexandria database"}, "values": {"refractive_index_at_long_wavelengths": 2.11, "electronic_permittivity": 4.44, "refractive_index_at_589_nm": 2.17, "abbe_number": null, "onset_of_direct_absorption_at_1_per_μm_eV": 2.77, "onset_above_band_gap_eV": 0.45, "onset_of_direct_absorption_at_10_per_μm_eV": 4.56, "direct_absorption_at_589_nm_per_μm": 0, "efficiency_of_an_ideal_solar_cell_0.5_μm_thick_by_direct_absorption_percent": 4.6}, "ground_state": {"method": "r²SCAN", "program": "dft", "energy_above_hull_meV_per_atom": 82, "magnetic_order": "none"}, "notes_on_the_results": {"notes": ["Every transition is moved up by 1.19 eV, which makes the least direct gap 2.55 eV, as in HSE06. The band gap in HSE06 is 2.32 eV, and without phonons nothing is absorbed between the two. The calculated cell is nearly 4 copies of a smaller one, whose bands it folds together, so the least direct gap here may be an indirect gap of that smaller cell.", "The transition across r²SCAN's least direct gap, at N in this cell's folded zone, is forbidden or nearly so: its Kane energy 2|p|²/m is under 0.01 eV. No transition at that point up to 3.0 eV higher has a mean Kane energy of 1 eV.", "Up to 10 eV, the mean ε₂, smoothed by 0.1 eV, has 5 peaks, of which the lowest in energy and the most prominent are 0.25 at 2.9 eV, 5.4 at 4.7 eV, 5.5 at 6.2 eV and 5.4 at 7.5 eV.", "The index rises by 0.0573 from 656 to 486 nm, for an Abbe number of 20.4, which doesn't count, since the crystal absorbs at or near those wavelengths.", "Sunlight (AM1.5G) offers 8.7 mA/cm² above the band gap of 2.32 eV, of which a film 500 nm thick on a mirror, with no reflection at its front, absorbs 2.5 by direct transitions. With only the radiative loss of a perfect absorber with that gap, a film's efficiency would be 4.6%.", "Spin–orbit coupling, which is left out, narrows the band gap by 0.11 eV, and may move the onsets by as much."]}, "run_times": {"this_property": ["HSE06 single point (20 atoms, 4×4×4 k-mesh): 24 s on 16 vCPUs (AMD EPYC).", "r²SCAN single point with independent-particle optics (20 atoms, 4×4×4 k-mesh, 182 bands, k·p interpolation between the k-points): 56 s on 4 vCPUs (AMD EPYC).", "r²SCAN single point with independent-particle optics (20 atoms, 4×4×4 k-mesh, 1 k-point for the optics, 62 empty bands): 17 s on 4 vCPUs (AMD EPYC).", "Together these used 11 vCPU-minutes."]}}